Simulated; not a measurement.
{"formula": "C12H8Br2O", "space_group": "Ccc2", "property": "relaxed structure and formation energy", "method": {"name": "r²SCAN+rVV10", "program": "dft", "known_error": "On molecular and organic crystals with hydrogen in our tests, none with a Hubbard U, it put 14 formation energies 0.1 eV per atom below their measured enthalpies, and made volumes 5% too small, on average. Its competing phases and elements may have used any of our builds. Put on one zero, their energies agreed within 0.13 meV per atom in nine of ten, but about one magnetic run in fifty ended in another state."}, "notes": ["The hull is built from a list of measured and predicted phases of these elements, in the same method. Most of those were relaxed by a learned potential and then loosely by DFT, which in a few left the potential's cell as it was.", "The formation energy leaves out zero-point energy, which matters with so much hydrogen.", "The cohesive energy is relative to free atoms, and not to free molecules.", "An organic compound can lie far above the hull and still keep, since its bonds change only over high barriers.", "The groups are judged by their atoms' distances, and leave out bonds to metals.", "A label such as C1 counts that element's sites, in the structure's order.", "The formation energy is relative to graphite, H₂ molecules, O₂ molecules and solid Br₂.", "Our list of phases has no other structure of this formula, so none was compared.", "In a crystal of molecules, the gap in r²SCAN+rVV10 was typically 35 to 45% narrower than by G₀W₀ in our tests."], "structure": {"cell": {"a": 7.286, "b": 26.495, "c": 5.613}, "sites": [["C", "8d", 0.1581, 0.15, 0], ["C", "8d", 0.1639, 0.198, 0.1001], ["C", "8d", 0.17, 0.3359, 0.437], ["C", "8d", 0.1779, 0.384, 0.3384], ["C", "8d", 0.2367, 0.1096, 0.1193], ["C", "8d", 0.2504, 0.2047, 0.3187], ["H", "8d", 0.0904, 0.1442, 0.8308], ["H", "8d", 0.1042, 0.3298, 0.6077], ["H", "8d", 0.099, 0.2293, 0.0094], ["H", "8d", 0.1176, 0.4157, 0.4313], ["O", "4c", 0.25, 0.25, 0.4397], ["Br", "8d", 0.2263, 0.045, 0.9738]], "relaxed_in": "r²SCAN+rVV10", "before_relaxation": {"source": "a measured one from the Crystallography Open Database", "space_group": "Ccc2", "cell": {"a": 7.69, "b": 26.645, "c": 5.722}, "sites": [["C", "8d", 0.1627, 0.1495, 0], ["C", "8d", 0.1682, 0.1975, 0.1012], ["C", "8d", 0.1696, 0.3351, 0.426], ["C", "8d", 0.1763, 0.3826, 0.3257], ["C", "8d", 0.2389, 0.1108, 0.1155], ["C", "8d", 0.2494, 0.2051, 0.3133], ["H", "8d", 0.1079, 0.1444, 0.8576], ["H", "8d", 0.1116, 0.3301, 0.5662], ["H", "8d", 0.1166, 0.2244, 0.0243], ["H", "8d", 0.124, 0.4098, 0.3999], ["O", "4c", 0.25, 0.25, 0.445], ["Br", "8d", 0.2297, 0.0466, 0.9755]]}}, "values": {"formation_energy_eV_per_atom": -0.027, "energy_above_hull_meV_per_atom": 232, "cohesive_energy_eV_per_atom": 5.11, "band_gap_eV": 3.4, "gap_is_direct": false, "least_direct_gap_eV": 3.45, "density_g_per_cm3": 2.01, "volume_Å3_per_atom": 11.78, "magnetic_order": "none", "covalent_groups_of_non_metals_per_formula_unit": {"C12H8Br2O": 1}, "dimensions_of_bonding": 0, "is_polar": true, "nearest_neighbours_Å": {"C–H": 1.08, "C–O": 1.38, "C–C": 1.39, "C–Br": 1.9}, "neighbours": {"C1, C2, C3 and C4": "1 H at 1.08 Å and 2 C at 1.39 Å (C–C–C 119 to 120°)", "C5": "2 C at 1.39 Å (121° apart) and 1 Br at 1.90 Å", "C6": "1 O at 1.38 Å and 2 C at 1.39 Å", "H1, H2, H3 and H4": "1 C at 1.08 Å", "O": "2 C at 1.38 Å (121° apart)", "Br": "1 C at 1.90 Å"}, "lowest_mixture_of_other_formulas": [{"formula": "C", "share_of_atoms": 0.478}, {"formula": "CH4", "space_group": "I-43m", "share_of_atoms": 0.217, "formation_energy_eV_per_atom": -0.258, "structure_is_from": "the Materials Project"}, {"formula": "(H3O)Br", "space_group": "R3m", "share_of_atoms": 0.217, "formation_energy_eV_per_atom": -0.827, "structure_is_from": "the Materials Project"}, {"formula": "HBr", "space_group": "Cmc2_1", "share_of_atoms": 0.087, "formation_energy_eV_per_atom": -0.264, "structure_is_from": "the Materials Project"}], "energy_above_that_mixture_meV_per_atom": 232}, "measured": ["Measured at an unlisted temperature: a = 7.690 Å, b = 26.645 Å and c = 5.722 Å (Eriksson et al., Acta Crystallographica B, 2004; COD 2102645). The relaxed volume is 7.6% smaller. In the measured cell, the relaxed fractional coordinates put every atom but H within 0.07 Å of its measured place, and every H within 0.23 Å. A measured place of H is often rough, above all where it was found with X-rays, which hardly see H and put it too near the atom that it is bonded to.", "Measured: volume 12.74 Å³/atom (293 K, diffraction)."], "notes_on_the_results": {"notes": ["DFT reaches this structure both by itself and after a learned potential has taken the relaxation's first steps. No distortion of lower symmetry was looked for, except any that an order of spins or orbitals brings, so the crystal may be unstable against one.", "Its volume ends 8% smaller than in the measured structure from which it began. The calculation leaves out thermal and zero-point expansion.", "The strongest bonds, judged by their lengths, form separate C₁₂H₈OBr₂ groups, and the shortest contact between those is C–H at 2.60 Å. Between atoms other than H it is C–C at 3.41 Å.", "No moments survive from a start with parallel spins.", "The band gap is indirect, from a point near k = (0, 0, 0.43) to Γ. The least direct gap lies at Γ. Here k is in the reciprocal axes of the conventional cell."]}, "run_times": {"relaxation_and_ground_state": ["The learned potential PET-MAD, first guess at the structure, which DFT may not use (46 atoms): 30 s on 4 vCPUs (AMD EPYC).", "r²SCAN+rVV10 single point, 2 runs (46 atoms, 18 k-points, spin-polarised): 12 to 14 s each on 16 vCPUs (AMD EPYC).", "r²SCAN+rVV10 relaxation, 5 runs (46 atoms): from 10 s (12 k-points, 4 steps) to 23 s (18 k-points, 10 steps) on 16 vCPUs (AMD EPYC), summing to 80 s.", "r²SCAN+rVV10 single point with band energies, 3 runs (46 atoms, 24 k-points): from 9 s (bands at 7 k-points) to 17 s (bands at 29 k-points) on 16 vCPUs (AMD EPYC), summing to 38 s.", "Together these used 40 vCPU-minutes."]}}